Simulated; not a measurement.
{"formula": "TmOsB2", "space_group": "Pnma", "property": "Bader charges", "method": {"name": "r²SCAN, with Bader's analysis of the density", "program": "our DFT code", "known_error": "In our tests on ten compounds of lanthanides with 4f in the core, our DFT code's charge on the lanthanide was 0.03 to 0.08 e higher than VASP's, and no other element's differed by more."}, "notes": ["A Bader charge is not an oxidation state: in a salt it's usually smaller, and in an alloy it also counts how the atoms share the space.", "Our own script averages the atoms' charges, and gives any maximum of the density on a bond between two like atoms of a non-metal or metalloid to those atoms.", "Electrons between the atoms, as in an electride, count as an atom's unless the density has a maximum there.", "The values leave out spin–orbit coupling.", "The remaining notes are on the crystal's structure and ground state.", "Tm is calculated as trivalent, with its 4f electrons held in the core, so their moment and levels are left out. Its PAW file is pslibrary's, regenerated with an added f projector that was set by agreement with VASP.", "The ground state's values with spin–orbit coupling are our DFT code's without it, plus the changes that VASP finds in r²SCAN, since our DFT code can't add it with our PAW files that hold 4f electrons in the core."], "values": {"mean_charges_e": {"Tm": 1.63, "Os": -0.56, "B": -0.54}, "mean_basin_volumes_Å3": {"Tm": 12.9, "Os": 18.0, "B": 8.7}}, "structure": {"cell": {"a": 5.812, "b": 5.257, "c": 6.313}, "sites": [["Tm", "4c", 0.0096, 0.25, 0.1664], ["Os", "4c", 0.1772, 0.25, 0.6809], ["B", "8d", 0.1393, 0.5817, 0.4618]], "relaxed_in": "r²SCAN", "starting_structure": "a calculated one from the Materials Project"}, "ground_state": {"method": "r²SCAN", "program": "our DFT code", "energy_above_hull_meV_per_atom": 0, "magnetic_order_without_4f_moments": "none"}, "run_times": {"this_property": ["Our DFT code, r²SCAN single point with Bader charges (16 atoms, 490 k-points): 21 s on 16 vCPUs (AMD EPYC)."]}}